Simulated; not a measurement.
{"formula": "MnCrTiO6", "space_group": "P4_2nm", "property": "magnetic ordering temperature, exchange couplings and magnons", "method": {"name": "r²SCAN+U (U = 1.7 eV on Mn, 1 eV on Cr and 1.4 eV on Ti) fit to collinear orders' energies, with a classical Monte Carlo", "program": "The DFT code and UppASD 6.0.2", "known_error": "On oxides and fluorides with a U it was mostly too low, and came within a quarter of the measured ordering temperature for 7 of 9 in our first test but only 1 of 11 in a second, where it gave 0.1 to 2 times the measured one, and it was far too high for a ferromagnetic iodide."}, "notes": ["These values belong to the calculated collinear order, which may well not be the real one, and another order would have others.", "The couplings are from the energies of collinear orders, with the relaxed crystal held. 25 runs were made, in cells of up to 36 atoms. The k-meshes have 50 to 100 points.", "The Curie–Weiss temperature is much rougher than an ordering temperature, and can have the wrong sign where couplings compete.", "A coupling's neighbours are the number of such pairs that an atom of its first site has, on average.", "With a U the couplings and magnons may still be too strong. Classical spins order too low, which can hide that in the temperature.", "The remaining notes are on the crystal's structure and ground state.", "In our tests on oxides, the gap in r²SCAN with a U missed measured ones by 0.5 eV on average, and was about as often too wide as too narrow.", "r²SCAN+U can choose the wrong magnetic order, or give one to a crystal that really has none."], "caution": "The crystal's structure or ground state is in some doubt; see the notes after the results.", "values": {"curie_temperature_K": 106, "mean_field_temperature_K": 171, "curie_weiss_temperature_K": 146, "model_keeps_the_order": true, "magnon_bandwidth_meV": 71, "spin_wave_stiffness_meV_Å2": 57, "exchange_stiffness_pJ_per_m": 1.3, "mean_spins_with_what_they_induce_μB": {"Mn": 3.0, "Cr": 2.0}, "chief_couplings": [{"pair": "Mn–Cr", "distance_Å": 2.92, "neighbours": 1, "J_meV": 14.1}, {"pair": "Mn–Cr", "distance_Å": 3.48, "neighbours": 2, "J_meV": 11.6}, {"pair": "Mn–Cr", "distance_Å": 3.48, "neighbours": 2, "J_meV": 1.4}, {"pair": "Mn–Cr", "distance_Å": 5.34, "neighbours": 4, "J_meV": 0.7}, {"pair": "Mn–Cr", "distance_Å": 5.84, "neighbours": 1, "J_meV": -0.43}, {"pair": "Mn–Mn", "distance_Å": 4.47, "neighbours": 4, "J_meV": -0.33}, {"pair": "Mn–Mn", "distance_Å": 5.4, "neighbours": 4, "J_meV": 0.2}, {"pair": "Mn–Mn", "distance_Å": 6.32, "neighbours": 2, "J_meV": -2.7}, {"pair": "Cr–Cr", "distance_Å": 4.47, "neighbours": 4, "J_meV": 0.8}, {"pair": "Cr–Cr", "distance_Å": 5.4, "neighbours": 4, "J_meV": 1.3}, {"pair": "Cr–Cr", "distance_Å": 5.4, "neighbours": 4, "J_meV": 0.48}, {"pair": "Cr–Cr", "distance_Å": 6.32, "neighbours": 2, "J_meV": -1.5}]}, "structure": {"cell": {"a": 4.472, "c": 8.767}, "sites": [["Mn", "2a", 0, 0, 0], ["Cr", "2a", 0, 0, 0.3334], ["Ti", "2a", 0, 0, 0.6631], ["O", "4c", 0.1913, 0.1913, 0.1658], ["O", "4c", 0.1997, 0.1997, 0.8358], ["O", "4c", 0.2002, 0.2002, 0.4991]], "relaxed_in": "r²SCAN+U (U = 1.7 eV on Mn, 1 eV on Cr and 1.4 eV on Ti)", "starting_structure": "a calculated one from the Alexandria database"}, "ground_state": {"method": "r²SCAN+U", "program": "dft", "energy_above_hull_meV_per_atom": 37, "magnetic_order": "ferromagnetic", "kind_of_order_is_decided_in_this_method": false}, "notes_on_the_results": {"notes": ["They are fitted to E = −Σ J e·e over pairs of unit vectors, so a positive J favours parallel spins. There are 15 couplings, out to 7.4 Å, which take in those of longer bonds. Of the couplings, 3 are too small to tell from none, and taken as none. The fit has no separate term for 5 bonds within that reach, the shortest at 6.32 Å, so their couplings are either missing or taken in by others. The fit misses the energies by 0.16 meV per spin, where those energies span 43 meV per spin.", "All of one atom's couplings add up to: Mn +36.9, Cr +50.3 meV.", "In the model this order is stable against every small turn, so no spiral, canting or other order lies lower.", "The magnons are from linear spin-wave theory without anisotropy. Their stiffness is the geometric mean of three principal values that run from 43 to 100 meV Å².", "With the same couplings, quantum spins that all had one S would have mean-field and Curie–Weiss temperatures (S + 1)/S times as large as these classical ones. But the model's moments differ in size, and if the real spins do too, no such factor holds.", "The remaining notes are on the crystal's structure and ground state.", "The magnetic order is undecided, since the lowest states are too close to rank with confidence.", "The gap depends on the order: in r²SCAN+U and on the same k-points, another state, with opposed spins and no net moment, has a gap that is 0.46 eV wider."]}, "run_times": {"this_property": ["r²SCAN+U single point, 5 runs (18 atoms, 100 k-points, spin-polarised): 28 to 45 s each on 4 vCPUs (AMD EPYC), summing to 3.1 min.", "r²SCAN+U single point, 20 runs (36 atoms, spin-polarised): from 25 s (50 k-points) to 63 s (60 k-points) on 16 vCPUs, summing to 13 min.", "UppASD, classical Heisenberg Monte Carlo temperature scan with the model's ground state and spin waves (4 spins and 44 couplings per cell, supercells of some thousands of spins): 14 s on 16 vCPUs (Intel Xeon).", "Together these used 3.7 vCPU-hours."]}}